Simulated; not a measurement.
{"series": "A molecule breaks one of a surface atom's bonds (the etchant: HF; the proton's relay: HF; the atom's end groups: (SH); the atom's bonds to the solid: 3; the kind of bond: one to the solid)", "what_changes": "the surface and its site, and where an atom has unlike bonds the one that breaks", "about": "These values are gathered from the members' own records, and the series may have further members that aren't given here. A pair of members is compared in the methods that have both. The methods disagree on it if two put it in opposite orders, each by more than any stated margin, and it's otherwise too close to tell if one is within that margin. Signs are counted likewise. A percentage is null where the mean size is within the margin. Agreement between methods doesn't show that they're right.", "quantities": [{"quantity": "the barrier from the lowest earlier minimum on the surface to the saddle, in eV", "methods_and_checks": [{"for": ["Ge(100)-(2×1), with one SH and one H on each dimer, and every SH on the same side of the row; site 2; (*Ge)₂(*GeH)Ge(SH); bond to *Ge (a back bond)"], "about": "Plane-wave PAW DFT on slabs in the DFT code, with no zero-point terms. A learned potential proposed the structures, r²SCAN+rVV10 converged them, and any other method is a single point on those. Where 17 saddles from the same search were set against experiments, mostly for small molecules on silicon and metals, r²SCAN+rVV10's energy from the gas was off by 0.38 eV on average (70% of their mean size), and too low in 16. Against seven measured activation energies of eliminations from silanes, halodisilanes and germanes in the gas, r²SCAN+rVV10 with zero-point terms was off by 0.18 eV on average (8%), and missed our mark on the changes between like reactions (0.28 eV off, or about 100% of their mean size). On those molecules ωB97M-V (7%) and CCSD(T) (5%) met our marks. The highest step of one atom's removal didn't predict the measured activation energies of eight whole etches of Si and SiO₂, and missed our mark. Three of those, all by halogens or their atoms, had a stage for which no path to a stable product was found, and the other five were off by 0.8 eV on average (about 80%). RPBE has no dispersion term, so can put a state that dispersion binds, as it does a large adsorbed molecule, far too high. The methods' agreement is therefore also counted without it."}, {"for": ["Ge(100)-(2×1), with one SH and one H on each dimer, and every SH on the same side of the row; site 2; (*Ge)₂(*GeH)Ge(SH); bond to *GeH (a dimer bond)"], "about": "Plane-wave PAW DFT on slabs in the DFT code, with no zero-point terms. A learned potential proposed the structures, r²SCAN+rVV10 converged them, and any other method is a single point on those. Where 17 saddles from the same search were set against experiments, mostly for small molecules on silicon and metals, r²SCAN+rVV10's energy from the gas was off by 0.38 eV on average (70% of their mean size), and too low in 16. Against seven measured activation energies of eliminations from silanes, halodisilanes and germanes in the gas, r²SCAN+rVV10 with zero-point terms was off by 0.18 eV on average (8%), and missed our mark on the changes between like reactions (0.28 eV off, or about 100% of their mean size). On those molecules ωB97M-V (7%) and CCSD(T) (5%) met our marks. The highest step of one atom's removal didn't predict the measured activation energies of eight whole etches of Si and SiO₂, and missed our mark. Three of those, all by halogens or their atoms, had a stage for which no path to a stable product was found, and the other five were off by 0.8 eV on average (about 80%). RPBE has no dispersion term, so can put a state that dispersion binds, as it does a large adsorbed molecule, far too high. The methods' agreement is therefore also counted without it. A value “on a cluster” is a hybrid's on the slab, corrected to the named method on a cluster that is cut from it, and so isn't independent of that hybrid's."}], "members": [{"member": "Ge(100)-(2×1), with one SH and one H on each dimer, and every SH on the same side of the row; site 2; (*Ge)₂(*GeH)Ge(SH); bond to *Ge (a back bond)", "r²SCAN+rVV10": 1.5, "HSE06-D3(BJ)": 1.7, "rev-vdW-DF2": 1.4, "RPBE": 1.62, "ωB97M-V": 1.71}, {"member": "Ge(100)-(2×1), with one SH and one H on each dimer, and every SH on the same side of the row; site 2; (*Ge)₂(*GeH)Ge(SH); bond to *GeH (a dimer bond)", "note": "On its path the second molecule reacts by itself, and relays no proton, and the first only takes its place afterwards.", "r²SCAN+rVV10": 1.75, "HSE06-D3(BJ)": 1.76, "rev-vdW-DF2": 1.5, "RPBE": 1.52, "ωB97M-V on a cluster": 1.8}], "agreement": {"margin": 0.03, "all methods but RPBE and ωB97M-V on a cluster": {"on_each_member's_sign": {"agree": 2, "disagree": 0}, "on_each_pair's_order": {"agree": 1, "disagree": 0}}, "all methods": {"on_each_member's_sign": {"agree": 2, "disagree": 0}, "on_each_pair's_order": {"agree": 0, "disagree": 1}}, "HSE06-D3(BJ) against r²SCAN+rVV10": {"on_each_member's_sign": {"agree": 2, "disagree": 0}, "on_each_pair's_order": {"agree": 1, "disagree": 0}, "mean_difference": 0.105, "mean_absolute_difference_as_percent_of_the_mean_size": 6.5, "mean_absolute_difference_in_changes_between_members_as_percent_of_their_mean_size": 76.0}, "rev-vdW-DF2 against r²SCAN+rVV10": {"on_each_member's_sign": {"agree": 2, "disagree": 0}, "on_each_pair's_order": {"agree": 1, "disagree": 0}, "mean_difference": -0.175, "mean_absolute_difference_as_percent_of_the_mean_size": 10.8, "mean_absolute_difference_in_changes_between_members_as_percent_of_their_mean_size": 60.0}, "RPBE against r²SCAN+rVV10": {"on_each_member's_sign": {"agree": 2, "disagree": 0}, "on_each_pair's_order": {"agree": 0, "disagree": 1}, "mean_difference": -0.055, "mean_absolute_difference_as_percent_of_the_mean_size": 10.8, "mean_absolute_difference_in_changes_between_members_as_percent_of_their_mean_size": 140.0}}}, {"quantity": "the largest rise on the whole way from the reactants to the products, any desorption included, in eV", "methods_and_checks": [{"for": ["Ge(100)-(2×1), with one SH and one H on each dimer, and every SH on the same side of the row; site 2; (*Ge)₂(*GeH)Ge(SH); bond to *Ge (a back bond)"], "about": "Plane-wave PAW DFT on slabs in the DFT code, with no zero-point terms. A learned potential proposed the structures, r²SCAN+rVV10 converged them, and any other method is a single point on those. Where 17 saddles from the same search were set against experiments, mostly for small molecules on silicon and metals, r²SCAN+rVV10's energy from the gas was off by 0.38 eV on average (70% of their mean size), and too low in 16. Against seven measured activation energies of eliminations from silanes, halodisilanes and germanes in the gas, r²SCAN+rVV10 with zero-point terms was off by 0.18 eV on average (8%), and missed our mark on the changes between like reactions (0.28 eV off, or about 100% of their mean size). On those molecules ωB97M-V (7%) and CCSD(T) (5%) met our marks. The highest step of one atom's removal didn't predict the measured activation energies of eight whole etches of Si and SiO₂, and missed our mark. Three of those, all by halogens or their atoms, had a stage for which no path to a stable product was found, and the other five were off by 0.8 eV on average (about 80%). RPBE has no dispersion term, so can put a state that dispersion binds, as it does a large adsorbed molecule, far too high. The methods' agreement is therefore also counted without it."}, {"for": ["Ge(100)-(2×1), with one SH and one H on each dimer, and every SH on the same side of the row; site 2; (*Ge)₂(*GeH)Ge(SH); bond to *GeH (a dimer bond)"], "about": "Plane-wave PAW DFT on slabs in the DFT code, with no zero-point terms. A learned potential proposed the structures, r²SCAN+rVV10 converged them, and any other method is a single point on those. Where 17 saddles from the same search were set against experiments, mostly for small molecules on silicon and metals, r²SCAN+rVV10's energy from the gas was off by 0.38 eV on average (70% of their mean size), and too low in 16. Against seven measured activation energies of eliminations from silanes, halodisilanes and germanes in the gas, r²SCAN+rVV10 with zero-point terms was off by 0.18 eV on average (8%), and missed our mark on the changes between like reactions (0.28 eV off, or about 100% of their mean size). On those molecules ωB97M-V (7%) and CCSD(T) (5%) met our marks. The highest step of one atom's removal didn't predict the measured activation energies of eight whole etches of Si and SiO₂, and missed our mark. Three of those, all by halogens or their atoms, had a stage for which no path to a stable product was found, and the other five were off by 0.8 eV on average (about 80%). RPBE has no dispersion term, so can put a state that dispersion binds, as it does a large adsorbed molecule, far too high. The methods' agreement is therefore also counted without it. A value “on a cluster” is a hybrid's on the slab, corrected to the named method on a cluster that is cut from it, and so isn't independent of that hybrid's."}], "members": [{"member": "Ge(100)-(2×1), with one SH and one H on each dimer, and every SH on the same side of the row; site 2; (*Ge)₂(*GeH)Ge(SH); bond to *Ge (a back bond)", "r²SCAN+rVV10": 1.5, "HSE06-D3(BJ)": 1.7, "rev-vdW-DF2": 1.4, "RPBE": 1.62, "ωB97M-V": 1.71}, {"member": "Ge(100)-(2×1), with one SH and one H on each dimer, and every SH on the same side of the row; site 2; (*Ge)₂(*GeH)Ge(SH); bond to *GeH (a dimer bond)", "note": "On its path the second molecule reacts by itself, and relays no proton, and the first only takes its place afterwards.", "r²SCAN+rVV10": 1.75, "HSE06-D3(BJ)": 1.76, "rev-vdW-DF2": 1.5, "RPBE": 1.52, "ωB97M-V on a cluster": 1.8}], "agreement": {"margin": 0.03, "all methods but RPBE and ωB97M-V on a cluster": {"on_each_member's_sign": {"agree": 2, "disagree": 0}, "on_each_pair's_order": {"agree": 1, "disagree": 0}}, "all methods": {"on_each_member's_sign": {"agree": 2, "disagree": 0}, "on_each_pair's_order": {"agree": 0, "disagree": 1}}, "HSE06-D3(BJ) against r²SCAN+rVV10": {"on_each_member's_sign": {"agree": 2, "disagree": 0}, "on_each_pair's_order": {"agree": 1, "disagree": 0}, "mean_difference": 0.105, "mean_absolute_difference_as_percent_of_the_mean_size": 6.5, "mean_absolute_difference_in_changes_between_members_as_percent_of_their_mean_size": 76.0}, "rev-vdW-DF2 against r²SCAN+rVV10": {"on_each_member's_sign": {"agree": 2, "disagree": 0}, "on_each_pair's_order": {"agree": 1, "disagree": 0}, "mean_difference": -0.175, "mean_absolute_difference_as_percent_of_the_mean_size": 10.8, "mean_absolute_difference_in_changes_between_members_as_percent_of_their_mean_size": 60.0}, "RPBE against r²SCAN+rVV10": {"on_each_member's_sign": {"agree": 2, "disagree": 0}, "on_each_pair's_order": {"agree": 0, "disagree": 1}, "mean_difference": -0.055, "mean_absolute_difference_as_percent_of_the_mean_size": 10.8, "mean_absolute_difference_in_changes_between_members_as_percent_of_their_mean_size": 140.0}}}, {"quantity": "the saddle's energy from the gas, in eV", "methods_and_checks": [{"for": ["Ge(100)-(2×1), with one SH and one H on each dimer, and every SH on the same side of the row; site 2; (*Ge)₂(*GeH)Ge(SH); bond to *Ge (a back bond)"], "about": "Plane-wave PAW DFT on slabs in the DFT code, with no zero-point terms. A learned potential proposed the structures, r²SCAN+rVV10 converged them, and any other method is a single point on those. Where 17 saddles from the same search were set against experiments, mostly for small molecules on silicon and metals, r²SCAN+rVV10's energy from the gas was off by 0.38 eV on average (70% of their mean size), and too low in 16. Against seven measured activation energies of eliminations from silanes, halodisilanes and germanes in the gas, r²SCAN+rVV10 with zero-point terms was off by 0.18 eV on average (8%), and missed our mark on the changes between like reactions (0.28 eV off, or about 100% of their mean size). On those molecules ωB97M-V (7%) and CCSD(T) (5%) met our marks. The highest step of one atom's removal didn't predict the measured activation energies of eight whole etches of Si and SiO₂, and missed our mark. Three of those, all by halogens or their atoms, had a stage for which no path to a stable product was found, and the other five were off by 0.8 eV on average (about 80%). RPBE has no dispersion term, so can put a state that dispersion binds, as it does a large adsorbed molecule, far too high. The methods' agreement is therefore also counted without it."}, {"for": ["Ge(100)-(2×1), with one SH and one H on each dimer, and every SH on the same side of the row; site 2; (*Ge)₂(*GeH)Ge(SH); bond to *GeH (a dimer bond)"], "about": "Plane-wave PAW DFT on slabs in the DFT code, with no zero-point terms. A learned potential proposed the structures, r²SCAN+rVV10 converged them, and any other method is a single point on those. Where 17 saddles from the same search were set against experiments, mostly for small molecules on silicon and metals, r²SCAN+rVV10's energy from the gas was off by 0.38 eV on average (70% of their mean size), and too low in 16. Against seven measured activation energies of eliminations from silanes, halodisilanes and germanes in the gas, r²SCAN+rVV10 with zero-point terms was off by 0.18 eV on average (8%), and missed our mark on the changes between like reactions (0.28 eV off, or about 100% of their mean size). On those molecules ωB97M-V (7%) and CCSD(T) (5%) met our marks. The highest step of one atom's removal didn't predict the measured activation energies of eight whole etches of Si and SiO₂, and missed our mark. Three of those, all by halogens or their atoms, had a stage for which no path to a stable product was found, and the other five were off by 0.8 eV on average (about 80%). RPBE has no dispersion term, so can put a state that dispersion binds, as it does a large adsorbed molecule, far too high. The methods' agreement is therefore also counted without it. A value “on a cluster” is a hybrid's on the slab, corrected to the named method on a cluster that is cut from it, and so isn't independent of that hybrid's."}], "members": [{"member": "Ge(100)-(2×1), with one SH and one H on each dimer, and every SH on the same side of the row; site 2; (*Ge)₂(*GeH)Ge(SH); bond to *Ge (a back bond)", "r²SCAN+rVV10": 0.46, "HSE06-D3(BJ)": 0.84, "rev-vdW-DF2": 0.5, "RPBE": 1.39, "ωB97M-V": 0.78}, {"member": "Ge(100)-(2×1), with one SH and one H on each dimer, and every SH on the same side of the row; site 2; (*Ge)₂(*GeH)Ge(SH); bond to *GeH (a dimer bond)", "note": "On its path the second molecule reacts by itself, and relays no proton, and the first only takes its place afterwards.", "r²SCAN+rVV10": 0.71, "HSE06-D3(BJ)": 0.9, "rev-vdW-DF2": 0.61, "RPBE": 1.29, "ωB97M-V on a cluster": 0.96}], "agreement": {"margin": 0.03, "all methods but RPBE and ωB97M-V on a cluster": {"on_each_member's_sign": {"agree": 2, "disagree": 0}, "on_each_pair's_order": {"agree": 1, "disagree": 0}}, "all methods": {"on_each_member's_sign": {"agree": 2, "disagree": 0}, "on_each_pair's_order": {"agree": 0, "disagree": 1}}, "HSE06-D3(BJ) against r²SCAN+rVV10": {"on_each_member's_sign": {"agree": 2, "disagree": 0}, "on_each_pair's_order": {"agree": 1, "disagree": 0}, "mean_difference": 0.285, "mean_absolute_difference_as_percent_of_the_mean_size": 48.7, "mean_absolute_difference_in_changes_between_members_as_percent_of_their_mean_size": 76.0}, "rev-vdW-DF2 against r²SCAN+rVV10": {"on_each_member's_sign": {"agree": 2, "disagree": 0}, "on_each_pair's_order": {"agree": 1, "disagree": 0}, "mean_difference": -0.03, "mean_absolute_difference_as_percent_of_the_mean_size": 12.0, "mean_absolute_difference_in_changes_between_members_as_percent_of_their_mean_size": 56.0}, "RPBE against r²SCAN+rVV10": {"on_each_member's_sign": {"agree": 2, "disagree": 0}, "on_each_pair's_order": {"agree": 0, "disagree": 1}, "mean_difference": 0.755, "mean_absolute_difference_as_percent_of_the_mean_size": 129.1, "mean_absolute_difference_in_changes_between_members_as_percent_of_their_mean_size": 140.0}}}, {"quantity": "the adsorption energy, in eV", "methods_and_checks": [{"for": ["Ge(100)-(2×1), with one SH and one H on each dimer, and every SH on the same side of the row; site 2; (*Ge)₂(*GeH)Ge(SH); bond to *Ge (a back bond)"], "about": "Plane-wave PAW DFT on slabs in the DFT code, with no zero-point terms. A learned potential proposed the structures, r²SCAN+rVV10 converged them, and any other method is a single point on those. Where 17 saddles from the same search were set against experiments, mostly for small molecules on silicon and metals, r²SCAN+rVV10's energy from the gas was off by 0.38 eV on average (70% of their mean size), and too low in 16. Against seven measured activation energies of eliminations from silanes, halodisilanes and germanes in the gas, r²SCAN+rVV10 with zero-point terms was off by 0.18 eV on average (8%), and missed our mark on the changes between like reactions (0.28 eV off, or about 100% of their mean size). On those molecules ωB97M-V (7%) and CCSD(T) (5%) met our marks. The highest step of one atom's removal didn't predict the measured activation energies of eight whole etches of Si and SiO₂, and missed our mark. Three of those, all by halogens or their atoms, had a stage for which no path to a stable product was found, and the other five were off by 0.8 eV on average (about 80%). RPBE has no dispersion term, so can put a state that dispersion binds, as it does a large adsorbed molecule, far too high. The methods' agreement is therefore also counted without it."}, {"for": ["Ge(100)-(2×1), with one SH and one H on each dimer, and every SH on the same side of the row; site 2; (*Ge)₂(*GeH)Ge(SH); bond to *GeH (a dimer bond)"], "about": "Plane-wave PAW DFT on slabs in the DFT code, with no zero-point terms. A learned potential proposed the structures, r²SCAN+rVV10 converged them, and any other method is a single point on those. Where 17 saddles from the same search were set against experiments, mostly for small molecules on silicon and metals, r²SCAN+rVV10's energy from the gas was off by 0.38 eV on average (70% of their mean size), and too low in 16. Against seven measured activation energies of eliminations from silanes, halodisilanes and germanes in the gas, r²SCAN+rVV10 with zero-point terms was off by 0.18 eV on average (8%), and missed our mark on the changes between like reactions (0.28 eV off, or about 100% of their mean size). On those molecules ωB97M-V (7%) and CCSD(T) (5%) met our marks. The highest step of one atom's removal didn't predict the measured activation energies of eight whole etches of Si and SiO₂, and missed our mark. Three of those, all by halogens or their atoms, had a stage for which no path to a stable product was found, and the other five were off by 0.8 eV on average (about 80%). RPBE has no dispersion term, so can put a state that dispersion binds, as it does a large adsorbed molecule, far too high. The methods' agreement is therefore also counted without it. A value “on a cluster” is a hybrid's on the slab, corrected to the named method on a cluster that is cut from it, and so isn't independent of that hybrid's."}], "members": [{"member": "Ge(100)-(2×1), with one SH and one H on each dimer, and every SH on the same side of the row; site 2; (*Ge)₂(*GeH)Ge(SH); bond to *Ge (a back bond)", "r²SCAN+rVV10": -1.04, "HSE06-D3(BJ)": -0.86, "rev-vdW-DF2": -0.9, "RPBE": -0.23, "ωB97M-V": -0.93}, {"member": "Ge(100)-(2×1), with one SH and one H on each dimer, and every SH on the same side of the row; site 2; (*Ge)₂(*GeH)Ge(SH); bond to *GeH (a dimer bond)", "note": "On its path the second molecule reacts by itself, and relays no proton, and the first only takes its place afterwards.", "r²SCAN+rVV10": -1.04, "HSE06-D3(BJ)": -0.86, "rev-vdW-DF2": -0.9, "RPBE": -0.23, "ωB97M-V on a cluster": -0.85}], "agreement": {"margin": 0.03, "all methods but RPBE and ωB97M-V on a cluster": {"on_each_member's_sign": {"agree": 2, "disagree": 0}, "on_each_pair's_order": {"agree": 0, "disagree": 0, "too_close_to_tell": 1}}, "all methods": {"on_each_member's_sign": {"agree": 2, "disagree": 0}, "on_each_pair's_order": {"agree": 0, "disagree": 0, "too_close_to_tell": 1}}, "HSE06-D3(BJ) against r²SCAN+rVV10": {"on_each_member's_sign": {"agree": 2, "disagree": 0}, "on_each_pair's_order": {"agree": 0, "disagree": 0, "too_close_to_tell": 1}, "mean_difference": 0.18, "mean_absolute_difference_as_percent_of_the_mean_size": 17.3, "mean_absolute_difference_in_changes_between_members_as_percent_of_their_mean_size": null}, "rev-vdW-DF2 against r²SCAN+rVV10": {"on_each_member's_sign": {"agree": 2, "disagree": 0}, "on_each_pair's_order": {"agree": 0, "disagree": 0, "too_close_to_tell": 1}, "mean_difference": 0.14, "mean_absolute_difference_as_percent_of_the_mean_size": 13.5, "mean_absolute_difference_in_changes_between_members_as_percent_of_their_mean_size": null}, "RPBE against r²SCAN+rVV10": {"on_each_member's_sign": {"agree": 2, "disagree": 0}, "on_each_pair's_order": {"agree": 0, "disagree": 0, "too_close_to_tell": 1}, "mean_difference": 0.81, "mean_absolute_difference_as_percent_of_the_mean_size": 77.9, "mean_absolute_difference_in_changes_between_members_as_percent_of_their_mean_size": null}}}, {"quantity": "the reaction energy, in eV", "methods_and_checks": [{"for": ["Ge(100)-(2×1), with one SH and one H on each dimer, and every SH on the same side of the row; site 2; (*Ge)₂(*GeH)Ge(SH); bond to *Ge (a back bond)"], "about": "Plane-wave PAW DFT on slabs in the DFT code, with no zero-point terms. A learned potential proposed the structures, r²SCAN+rVV10 converged them, and any other method is a single point on those. Where 17 saddles from the same search were set against experiments, mostly for small molecules on silicon and metals, r²SCAN+rVV10's energy from the gas was off by 0.38 eV on average (70% of their mean size), and too low in 16. Against seven measured activation energies of eliminations from silanes, halodisilanes and germanes in the gas, r²SCAN+rVV10 with zero-point terms was off by 0.18 eV on average (8%), and missed our mark on the changes between like reactions (0.28 eV off, or about 100% of their mean size). On those molecules ωB97M-V (7%) and CCSD(T) (5%) met our marks. The highest step of one atom's removal didn't predict the measured activation energies of eight whole etches of Si and SiO₂, and missed our mark. Three of those, all by halogens or their atoms, had a stage for which no path to a stable product was found, and the other five were off by 0.8 eV on average (about 80%). RPBE has no dispersion term, so can put a state that dispersion binds, as it does a large adsorbed molecule, far too high. The methods' agreement is therefore also counted without it."}, {"for": ["Ge(100)-(2×1), with one SH and one H on each dimer, and every SH on the same side of the row; site 2; (*Ge)₂(*GeH)Ge(SH); bond to *GeH (a dimer bond)"], "about": "Plane-wave PAW DFT on slabs in the DFT code, with no zero-point terms. A learned potential proposed the structures, r²SCAN+rVV10 converged them, and any other method is a single point on those. Where 17 saddles from the same search were set against experiments, mostly for small molecules on silicon and metals, r²SCAN+rVV10's energy from the gas was off by 0.38 eV on average (70% of their mean size), and too low in 16. Against seven measured activation energies of eliminations from silanes, halodisilanes and germanes in the gas, r²SCAN+rVV10 with zero-point terms was off by 0.18 eV on average (8%), and missed our mark on the changes between like reactions (0.28 eV off, or about 100% of their mean size). On those molecules ωB97M-V (7%) and CCSD(T) (5%) met our marks. The highest step of one atom's removal didn't predict the measured activation energies of eight whole etches of Si and SiO₂, and missed our mark. Three of those, all by halogens or their atoms, had a stage for which no path to a stable product was found, and the other five were off by 0.8 eV on average (about 80%). RPBE has no dispersion term, so can put a state that dispersion binds, as it does a large adsorbed molecule, far too high. The methods' agreement is therefore also counted without it. A value “on a cluster” is a hybrid's on the slab, corrected to the named method on a cluster that is cut from it, and so isn't independent of that hybrid's."}], "members": [{"member": "Ge(100)-(2×1), with one SH and one H on each dimer, and every SH on the same side of the row; site 2; (*Ge)₂(*GeH)Ge(SH); bond to *Ge (a back bond)", "note": "It's to the lowest product found, which is at another bond or site than the path. The path's own is +0.43 eV in r²SCAN+rVV10.", "r²SCAN+rVV10": 0.13, "HSE06-D3(BJ)": 0.38, "rev-vdW-DF2": 0.23, "RPBE": 0.65, "ωB97M-V": 0.2}, {"member": "Ge(100)-(2×1), with one SH and one H on each dimer, and every SH on the same side of the row; site 2; (*Ge)₂(*GeH)Ge(SH); bond to *GeH (a dimer bond)", "note": "On its path the second molecule reacts by itself, and relays no proton, and the first only takes its place afterwards.", "r²SCAN+rVV10": -0.38, "HSE06-D3(BJ)": -0.2, "rev-vdW-DF2": -0.23, "RPBE": 0.22, "ωB97M-V on a cluster": -0.4}], "agreement": {"margin": 0.03, "all methods but RPBE and ωB97M-V on a cluster": {"on_each_member's_sign": {"agree": 2, "disagree": 0}, "on_each_pair's_order": {"agree": 1, "disagree": 0}}, "all methods": {"on_each_member's_sign": {"agree": 1, "disagree": 1}, "on_each_pair's_order": {"agree": 1, "disagree": 0}}, "HSE06-D3(BJ) against r²SCAN+rVV10": {"on_each_member's_sign": {"agree": 2, "disagree": 0}, "on_each_pair's_order": {"agree": 1, "disagree": 0}, "mean_difference": 0.215, "mean_absolute_difference_as_percent_of_the_mean_size": 84.3, "mean_absolute_difference_in_changes_between_members_as_percent_of_their_mean_size": 13.7}, "rev-vdW-DF2 against r²SCAN+rVV10": {"on_each_member's_sign": {"agree": 2, "disagree": 0}, "on_each_pair's_order": {"agree": 1, "disagree": 0}, "mean_difference": 0.125, "mean_absolute_difference_as_percent_of_the_mean_size": 49.0, "mean_absolute_difference_in_changes_between_members_as_percent_of_their_mean_size": 9.8}, "RPBE against r²SCAN+rVV10": {"on_each_member's_sign": {"agree": 1, "disagree": 1}, "on_each_pair's_order": {"agree": 1, "disagree": 0}, "mean_difference": 0.56, "mean_absolute_difference_as_percent_of_the_mean_size": 219.6, "mean_absolute_difference_in_changes_between_members_as_percent_of_their_mean_size": 15.7}}}]}